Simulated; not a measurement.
{"formula": "LaGa2", "space_group": "P6/mmm", "property": "shifts of the vibrations at Γ with pressure", "method": {"name": "harmonic modes at Γ, from force constants by perturbation theory in r²SCAN, in cells with 2% less and more volume, with the shape and atoms relaxed", "program": "The DFT code, with our own scripts for the modes and their slopes", "known_error": "In our only test on a metal, Sb, the slope was nearly twice the measured one, while in 14 insulators without moments, half of 62 measured slopes, all under 10 cm⁻¹ per GPa, were met within 0.4."}, "notes": ["A Grüneisen parameter is −d ln ν/d ln V, and a slope is that times the frequency over the bulk modulus, both at zero pressure and 0 K.", "In our tests, two codes' Grüneisen parameters differed by up to 0.15 for lines above 170 cm⁻¹, and mostly by up to 0.4 for those from 90 to 150, and none under 90 was compared. For a line near 90 cm⁻¹ that pressure softens fast, they were −5.9 and −4.4.", "In our tests on 20 non-magnetic metals in r²SCAN, 1.5 times the k-points along each axis changed the highest line's Grüneisen parameter by 3% or less in 18, and by 10 and 14% in the other two.", "The k-points can move a metal's low modes far: in our tests a denser mesh raised one by half in one metal, and made a large imaginary one real in another."], "caution": "Some of these results are doubtful; see the notes after them.", "values": {"highest_mode_slope_cm-1_per_GPa": 4.4, "highest_mode_gruneisen_parameter": 1.28, "least_gruneisen_parameter_of_modes_from_50_cm-1": 1.28, "modes": [{"frequency_cm-1": 65, "symmetry": "B1g", "allowed_in": "neither Raman nor infrared", "gruneisen_parameter": 2.5, "slope_cm-1_per_GPa": 2.3, "kinetic_energy_and_motion": "Ga 100%"}, {"frequency_cm-1": 113, "symmetry": "A2u", "allowed_in": "infrared", "gruneisen_parameter": 2.1, "slope_cm-1_per_GPa": 3.3, "kinetic_energy_and_motion": "La 50%, Ga 50%"}, {"frequency_cm-1": 122, "symmetry": "E1u", "allowed_in": "infrared", "gruneisen_parameter": 1.9, "slope_cm-1_per_GPa": 3.2, "kinetic_energy_and_motion": "La 50%, Ga 50%"}, {"frequency_cm-1": 247, "symmetry": "E2g", "allowed_in": "Raman", "gruneisen_parameter": 1.28, "slope_cm-1_per_GPa": 4.4, "kinetic_energy_and_motion": "Ga 100%"}], "bulk_modulus_GPa": 72, "percent_change_of_axes_for_1_percent_of_volume": {"a": 0.28, "c": 0.45}}, "structure": {"cell": {"a": 4.296, "c": 4.49}, "sites": [["La", "1a", 0, 0, 0], ["Ga", "2d", "1/3", "2/3", 0.5]], "relaxed_in": "r²SCAN", "starting_structure": "a measured one from the Crystallography Open Database"}, "ground_state": {"method": "r²SCAN", "program": "dft", "energy_above_hull_meV_per_atom": 0, "magnetic_order": "none"}, "notes_on_the_results": {"notes": ["If it's really a metal, free electrons largely hide the infrared lines.", "A separate calculation of its harmonic spectrum, by frozen waves, found no imaginary mode at its own wavevectors."]}, "run_times": {"this_property": ["r²SCAN relaxation in a fixed cell, 5 runs (3 atoms, 3,840 k-points, 1 step): 5 to 7 s each on 16 vCPUs (AMD EPYC), summing to 32 s.", "r²SCAN DFPT Γ-point phonons with their ground state, 3 runs (3 atoms, 15×15×15 k-mesh): 1.8 min each on 16 vCPUs (AMD EPYC), summing to 5.3 min.", "Together these used 94 vCPU-minutes."]}}